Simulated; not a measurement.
{"material": "amorphous Sc₀.₉Ta₀.₁O₁.₆ on InGaAs₂", "family": "amorphous insulators on silicon, germanium and other cubic channels", "design": {"channel": "InGaAs2", "host": "Sc", "guest": "Ta", "share": 0.1, "nitrogen": 0}, "what": "one cell of amorphous Sc₀.₉Ta₀.₁O₁.₆", "formula": "Sc36Ta4O64", "method": "Quenched from the melt with the learned potential PET-MAD, which also gave the vibrations, and relaxed with its cell in r²SCAN (our DFT code). The gap with vibrations is from one snapshot, so its difference from the gap at rest is noisy. A gap is at Γ. It passes over one filled level for every 20 anions, and up to as many empty ones that are spread over fewer than ten atoms. The number of empty levels that are passed over is 0 in r²SCAN, 1 in HSE06, and in dielectric-dependent PBE0 1 at rest and 1 in the snapshot. So those four gaps may not all end on the same level. With no empty level passed over in each, and the same filled ones, the gaps would be 4.11, 5.24, 5.85 and 5.21 eV. Our DFT code is version 0.2.0, and VASP is version 6.6.1, in our patched build r10. PET-MAD gives forces in two ways, as the gradient of its energy and by a quicker direct prediction, which needn't agree with it. This cell was quenched with the gradient, and the glasses in the method's own check against measurements with the direct forces. The optical permittivity is from r²SCAN in VASP.", "check_against_measurements": {"summary": "This method failed its check, against internal photoemission from one group on 12 channels and photoemission from seven groups on silicon. Between channels, a change in the insulator's conduction edge over the channel's valence edge was 0.68 eV off (root mean square), where 0.5 was allowed and predicting no change gives 0.70. A change of insulator was 0.69 eV off for electrons, against 0.64, and 0.87 for holes, against 0.92. Without silica, both were about twice as far off as predicting no change. Against internal photoemission, the conduction edges of insulators other than silica lay 0.5 eV too low on silicon, on average, and 0.5 eV too high on germanium. Barriers for holes were 0.7 eV too high on average, and Al₂O₃'s and HfO₂'s on silicon 0.9 to 2.3 eV too high. Nine of the alloy channels weren't compared, SiGe among them. The channel's gap, which the barrier for electrons subtracts, is unchecked, as are the density, the permittivity and the bonds.", "properties": {}}, "caveats": ["By our own rule, a cell is partly crystallised if its cations' strongest Bragg peak is over half a perfect crystal's. Glassy ones have 0.15 to 0.4 of it, and some lie between.", "The hybrid's gaps of these glasses can miss those of real films by about 2 eV either way. Silica's is 9.9 eV against a measured 8.9 (Afanas'ev and Stesmans, 2000)."], "quench_ps": 14.4, "partly_crystallised": false, "density_g_cm3": 4.375, "optical_permittivity_zz": 4.271, "gap_ev": {"r2scan": 4.11, "hse06": 5.322, "dielectric_dependent_pbe0": 5.937, "dielectric_dependent_pbe0_with_vibrations": 5.427}, "cations": {"Sc": {"anions_around": 6.139, "median_bond_angstrom": 2.122}, "Ta": {"anions_around": 5.5, "median_bond_angstrom": 1.972}}, "largest_force_left_ev_angstrom": 0.027, "structure_from_learned_potential": {"lattice_angstrom": [[10.886, 0.0, 0.0], [0.0, 10.886, 0.0], [0.0, 0.0, 10.886]], "sites_fractional": [["O", 0.1544, 0.051, 0.7068], ["Sc", 0.9637, 0.4752, 0.7468], ["Sc", 0.1356, 0.2605, 0.0517], ["Sc", 0.634, 0.798, 0.0208], ["O", 0.7935, 0.4241, 0.6479], ["O", 0.7929, 0.4233, 0.1533], ["O", 0.2905, 0.7914, 0.2352], ["Sc", 0.6723, 0.0483, 0.1277], ["Sc", 0.0558, 0.1892, 0.769], ["Sc", 0.6211, 0.4972, 0.1964], ["O", 0.9171, 0.6567, 0.7943], ["O", 0.5546, 0.0866, 0.7522], ["Sc", 0.7363, 0.2996, 0.0072], ["Sc", 0.8463, 0.2537, 0.5815], ["O", 0.883, 0.1364, 0.7189], ["O", 0.6066, 0.9747, 0.953], ["O", 0.7045, 0.0861, 0.5151], ["O", 0.6659, 0.8379, 0.584], ["Sc", 0.0692, 0.7092, 0.8969], ["O", 0.9804, 0.6457, 0.0739], ["Sc", 0.6275, 0.7495, 0.3122], ["Sc", 0.5181, 0.7141, 0.5825], ["O", 0.4879, 0.6305, 0.2218], ["O", 0.7285, 0.5916, 0.3957], ["O", 0.3604, 0.6115, 0.6881], ["Sc", 0.8133, 0.5722, 0.009], ["O", 0.1827, 0.8041, 0.7394], ["Sc", 0.6569, 0.4716, 0.5213], ["O", 0.9874, 0.4653, 0.3455], ["Sc", 0.3701, 0.2461, 0.3103], ["O", 0.2411, 0.5258, 0.4728], ["O", 0.2354, 0.7358, 0.966], ["Sc", 0.6231, 0.1984, 0.3858], ["O", 0.0108, 0.9886, 0.4408], ["O", 0.8882, 0.7686, 0.5812], ["O", 0.5704, 0.189, 0.0403], ["O", 0.6871, 0.2705, 0.8334], ["Sc", 0.0983, 0.3935, 0.4894], ["O", 0.4774, 0.8063, 0.4098], ["O", 0.5071, 0.3595, 0.2272], ["O", 0.2944, 0.2663, 0.1374], ["Ta", 0.0835, 0.1206, 0.3483], ["Sc", 0.87, 0.3089, 0.2784], ["O", 0.1949, 0.2539, 0.3954], ["Ta", 0.0629, 0.5458, 0.2048], ["O", 0.0173, 0.1722, 0.1945], ["Sc", 0.387, 0.4526, 0.5628], ["O", 0.4942, 0.5694, 0.4675], ["O", 0.389, 0.2287, 0.8796], ["Sc", 0.4337, 0.2243, 0.6818], ["O", 0.2308, 0.0221, 0.3278], ["O", 0.4747, 0.73, 0.9635], ["Sc", 0.8875, 0.7939, 0.1931], ["O", 0.7166, 0.6868, 0.8951], ["O", 0.0911, 0.1072, 0.9502], ["O", 0.4881, 0.1024, 0.3049], ["O", 0.6099, 0.4523, 0.0049], ["O", 0.4714, 0.3003, 0.4689], ["O", 0.0152, 0.8783, 0.9351], ["Sc", 0.1788, 0.6524, 0.6182], ["O", 0.5787, 0.8865, 0.1901], ["O", 0.0174, 0.323, 0.6429], ["O", 0.1326, 0.5597, 0.7874], ["O", 0.7807, 0.9073, 0.7813], ["O", 0.0231, 0.9216, 0.1988], ["Sc", 0.4447, 0.3381, 0.046], ["Sc", 0.7366, 0.0879, 0.827], ["Sc", 0.9575, 0.0143, 0.051], ["Sc", 0.3527, 0.6486, 0.0779], ["O", 0.3498, 0.9572, 0.8521], ["O", 0.9637, 0.232, 0.4306], ["Sc", 0.9025, 0.6349, 0.4499], ["Sc", 0.4079, 0.9421, 0.251], ["O", 0.429, 0.8495, 0.6641], ["Sc", 0.2576, 0.4323, 0.8273], ["O", 0.2299, 0.5628, 0.2163], ["Sc", 0.2665, 0.9375, 0.6066], ["O", 0.5352, 0.3954, 0.6741], ["O", 0.8162, 0.1311, 0.9954], ["O", 0.3444, 0.4841, 0.9813], ["Sc", 0.6652, 0.446, 0.7957], ["Ta", 0.4559, 0.0691, 0.9375], ["O", 0.0136, 0.698, 0.3119], ["Sc", 0.36, 0.7606, 0.8231], ["O", 0.2215, 0.7867, 0.4869], ["O", 0.0193, 0.5542, 0.5711], ["O", 0.284, 0.3383, 0.6671], ["O", 0.1144, 0.3329, 0.8788], ["O", 0.6567, 0.6188, 0.6711], ["O", 0.7999, 0.9111, 0.0869], ["Sc", 0.5497, 0.9866, 0.6012], ["O", 0.3827, 0.02, 0.0821], ["O", 0.7463, 0.1722, 0.244], ["O", 0.795, 0.8351, 0.3499], ["Sc", 0.8284, 0.929, 0.4999], ["Sc", 0.1392, 0.851, 0.326], ["Sc", 0.3519, 0.6591, 0.3584], ["O", 0.3888, 0.0735, 0.5731], ["O", 0.0418, 0.4045, 0.1159], ["O", 0.844, 0.4362, 0.8954], ["Ta", 0.7776, 0.7481, 0.7282], ["O", 0.7434, 0.336, 0.426], ["O", 0.7254, 0.6751, 0.1487], ["Sc", 0.1654, 0.9569, 0.8661]]}, "structure_after_r2scan": {"lattice_angstrom": [[10.73, -0.251, 0.164], [-0.251, 10.945, -0.025], [0.164, -0.025, 10.886]], "sites_fractional": [["O", 0.2247, 0.0778, 0.6771], ["Sc", 0.9472, 0.4874, 0.7318], ["Sc", 0.1433, 0.2606, 0.0464], ["Sc", 0.6246, 0.8099, 0.0426], ["O", 0.7836, 0.4361, 0.6331], ["O", 0.7734, 0.3981, 0.163], ["O", 0.2869, 0.79, 0.2361], ["Sc", 0.6712, 0.0595, 0.1403], ["Sc", 0.1026, 0.2224, 0.7537], ["Sc", 0.6328, 0.5135, 0.2118], ["O", 0.8931, 0.6584, 0.7999], ["O", 0.5445, 0.0843, 0.7732], ["Sc", 0.7546, 0.3106, 0.9993], ["Sc", 0.8411, 0.2409, 0.6117], ["O", 0.9266, 0.1236, 0.7252], ["O", 0.6171, 0.9802, 0.9632], ["O", 0.7265, 0.0747, 0.5387], ["O", 0.6554, 0.8093, 0.5586], ["Sc", 0.0603, 0.7164, 0.8921], ["O", 0.9664, 0.6357, 0.0645], ["Sc", 0.6146, 0.7567, 0.3456], ["Sc", 0.4966, 0.6996, 0.6044], ["O", 0.4872, 0.6425, 0.2362], ["O", 0.7132, 0.573, 0.3802], ["O", 0.3468, 0.611, 0.7029], ["Sc", 0.7928, 0.5923, 0.9723], ["O", 0.1727, 0.8052, 0.7457], ["Sc", 0.639, 0.4475, 0.508], ["O", 0.9655, 0.4651, 0.3429], ["Sc", 0.3863, 0.2615, 0.2911], ["O", 0.2359, 0.525, 0.4794], ["O", 0.2236, 0.6973, 0.9653], ["Sc", 0.6134, 0.1674, 0.4193], ["O", 0.0098, 0.9848, 0.4313], ["O", 0.8886, 0.7676, 0.5863], ["O", 0.5826, 0.2008, 0.0317], ["O", 0.729, 0.2526, 0.7896], ["Sc", 0.0811, 0.4037, 0.4776], ["O", 0.4516, 0.8145, 0.4243], ["O", 0.4975, 0.3882, 0.2042], ["O", 0.3026, 0.2621, 0.1284], ["Ta", 0.0967, 0.1283, 0.3599], ["Sc", 0.8576, 0.2947, 0.2893], ["O", 0.2106, 0.2677, 0.3981], ["Ta", 0.0442, 0.5381, 0.1933], ["O", 0.0474, 0.1505, 0.1998], ["Sc", 0.3725, 0.4296, 0.5532], ["O", 0.4837, 0.5705, 0.4788], ["O", 0.3881, 0.22, 0.887], ["Sc", 0.4101, 0.1984, 0.6979], ["O", 0.2436, 0.0158, 0.3656], ["O", 0.4632, 0.7477, 0.9768], ["Sc", 0.8832, 0.787, 0.1858], ["O", 0.7096, 0.7357, 0.8959], ["O", 0.1008, 0.1158, 0.9337], ["O", 0.4977, 0.1172, 0.2883], ["O", 0.6248, 0.4535, 0.9673], ["O", 0.4843, 0.3201, 0.4471], ["O", 0.0089, 0.8876, 0.921], ["Sc", 0.169, 0.6581, 0.6185], ["O", 0.5871, 0.8912, 0.2183], ["O", 0.012, 0.3365, 0.6426], ["O", 0.1113, 0.5665, 0.7796], ["O", 0.7463, 0.9209, 0.7367], ["O", 0.0353, 0.9018, 0.1806], ["Sc", 0.453, 0.3471, 0.0305], ["Sc", 0.7648, 0.0824, 0.8376], ["Sc", 0.9699, 0.0139, 0.053], ["Sc", 0.3479, 0.6462, 0.0863], ["O", 0.3307, 0.9589, 0.8795], ["O", 0.9718, 0.23, 0.4347], ["Sc", 0.8879, 0.6361, 0.4423], ["Sc", 0.4101, 0.9437, 0.2637], ["O", 0.4262, 0.856, 0.673], ["Sc", 0.2585, 0.471, 0.8275], ["O", 0.2126, 0.5568, 0.2148], ["Sc", 0.3061, 0.9462, 0.5569], ["O", 0.5197, 0.3717, 0.6709], ["O", 0.8286, 0.1417, 0.0063], ["O", 0.3553, 0.489, 0.9794], ["Sc", 0.6584, 0.4225, 0.7787], ["Ta", 0.4627, 0.0697, 0.9468], ["O", 0.0072, 0.6908, 0.3041], ["Sc", 0.3469, 0.7776, 0.8396], ["O", 0.2131, 0.7836, 0.4846], ["O", 0.0098, 0.5639, 0.5591], ["O", 0.2712, 0.3327, 0.6825], ["O", 0.1282, 0.347, 0.8856], ["O", 0.6396, 0.6158, 0.6936], ["O", 0.8026, 0.9193, 0.0984], ["Sc", 0.5822, 0.9722, 0.6347], ["O", 0.4022, 0.0119, 0.0974], ["O", 0.7538, 0.1414, 0.2777], ["O", 0.8038, 0.8126, 0.3574], ["Sc", 0.8387, 0.9238, 0.5018], ["Sc", 0.1306, 0.8483, 0.3223], ["Sc", 0.3386, 0.6621, 0.3646], ["O", 0.4575, 0.0744, 0.5468], ["O", 0.0272, 0.3838, 0.1252], ["O", 0.8483, 0.4399, 0.8886], ["Ta", 0.7614, 0.7489, 0.7221], ["O", 0.7382, 0.3122, 0.4399], ["O", 0.7225, 0.671, 0.1343], ["Sc", 0.155, 0.9739, 0.8271]]}, "run_times": ["r²SCAN and HSE06 on the channel's crystal in our DFT code (8 atoms): 279 s on 16 vCPUs (AMD EPYC).", "melt and quench of the insulator on the channel with PET-MAD, 10 runs (246 atoms): 811 to 1,333 s each on 16 vCPUs (AMD EPYC, Intel Xeon).", "r²SCAN relaxation of the stack in our DFT code, 10 runs (246 atoms): 301 to 502 s each on 16 vCPUs (AMD EPYC).", "melt, quench and vibrations of the glass with PET-MAD, on its energy's gradient, 6 runs (104 atoms): 2,960 to 3,583 s each on 4 vCPUs (AMD EPYC).", "r²SCAN relaxation of the glass in our DFT code, 6 runs (104 atoms): 109 to 654 s each on 16 vCPUs (AMD EPYC, Intel Xeon).", "levels of the glass in our DFT code, once with HSE06 and twice with dielectric-dependent PBE0, 6 runs (104 atoms): 210 to 414 s each on 16 vCPUs (AMD EPYC)."]}